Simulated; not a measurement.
{"formula": "SiC", "space_group": "R3m", "property": "point defect", "of": {"defect": "B on C's site", "site": ["C", "3a", 0, 0, 0.2395]}, "method": {"name": "r²SCAN supercell at one k-point, searched from several starting structures in PBEsol, corrected for its size, and set against HSE06's band edges", "program": "VASP 6.6.1, with our DFT code for the band edges and the permittivity, and pydefect 0.10.1 for the correction", "known_error": "Twenty-four acceptors' levels were 0.26 eV from measured ones on average, and mostly too deep; formation energies were 0.5 eV off for Schottky and Frenkel pairs, nearly all in halides, and a like calculation of neutral oxygen vacancies was 0.8 eV off."}, "notes": ["The remaining notes are on the crystal's structure and ground state.", "The gap in r²SCAN is typically 20 to 30% too narrow, by our tests."], "caution": "Some of these results are doubtful; see the notes after them.", "values": {"host_band_gap_eV": 2.61, "stable_charges": [1, 0, -1], "transition_levels": [{"charges": "+1/0", "above_valence_band_eV": 0.34, "below_conduction_band_eV": 2.27}, {"charges": "0/-1", "above_valence_band_eV": 1.0, "below_conduction_band_eV": 1.61}], "formation_energy_with_fermi_level_at_valence_band_top_eV": {"+1": 1.56, "0": 1.9, "-1": 2.9}, "formation_energy_with_fermi_level_in_mid_gap_eV": 1.6, "growth_for_these_energies": {"favours_the_defect": "most", "chemical_potentials_from_elements_at_0_K_eV": {"B": -0.06, "C": -0.6}, "in_equilibrium_with": ["elemental Si", "solid SiB₃ from the Materials Project"]}, "unpaired_electrons": {"+1": 0, "0": 1, "-1": 0}, "capture_of_a_carrier": {"charge_before": 0, "captures": "electron", "zero_phonon_line_eV": 1.61, "relaxation_energy_eV": 0.33, "mean_phonon_energy_meV": 93, "huang_rhys_factor": 3.5, "classical_barrier_to_nonradiative_capture_eV": 1.24, "emission_peak_if_radiative_eV": 1.28, "emission_width_at_300_K_eV": 0.42}}, "measured": ["Measured on SiC (6H, P63mc): defect level above the valence band 300 meV (for B, shallow acceptor).", "Measured on SiC (6H, P63mc): defect level above the valence band 350 meV (for B, shallow acceptor).", "Measured on SiC (4H, P63mc): defect level above the valence band 300 meV (for B, acceptor, shallowest site).", "Measured on SiC (phase not stated): defect level above the valence band 0.3 eV (for B, acceptor).", "Measured on SiC (6H, P63mc): defect level above the valence band 698 meV (for B, acceptor, hexagonal-like site, photoluminescence).", "Measured on SiC (phase not stated): defect level above the valence band 0.39 eV (for B, acceptor, electrical)."], "structure": {"cell": {"a": 3.079, "c": 60.41}, "sites": [["Si", "3a", 0, 0, 0], ["Si", "3a", 0, 0, 0.0834], ["Si", "3a", 0, 0, 0.2083], ["Si", "3a", 0, 0, 0.2917], ["Si", "3a", 0, 0, 0.4584], ["Si", "3a", 0, 0, 0.5833], ["Si", "3a", 0, 0, 0.7084], ["Si", "3a", 0, 0, 0.8333], ["C", "3a", 0, 0, 0.0312], ["C", "3a", 0, 0, 0.1146], ["C", "3a", 0, 0, 0.2395], ["C", "3a", 0, 0, 0.3229], ["C", "3a", 0, 0, 0.4896], ["C", "3a", 0, 0, 0.6147], ["C", "3a", 0, 0, 0.7397], ["C", "3a", 0, 0, 0.8646]], "relaxed_in": "r²SCAN", "starting_structure": "a measured one from the Crystallography Open Database"}, "ground_state": {"method": "r²SCAN", "program": "our DFT code", "energy_above_hull_meV_per_atom": 0, "magnetic_order": "none"}, "notes_on_the_results": {"notes": ["Charges from +1 to −1 were calculated, in a supercell of 144 atoms whose images lie 9.2 Å apart. There, at one mean-value k-point, away from Γ, VASP relaxed ten defect structures with PBEsol, and then, with r²SCAN, the best at each charge that the defect held. A relaxation stops, often at its first step in the second functional, once it is predicted to gain under 4 meV more in the first or 8 meV in the second, and that gain is counted. One that runs out of steps may have up to 50 meV left. The size correction (after Kumagai and Oba) uses a static permittivity of 9.8 to 10.1 by axis. Of three sites it is on the one that is lowest at a charge of −1, by 0.09 and 0.12 eV in PBEsol. Its other charges were started only there, and on another site its levels may differ. Of the eight sites that C has, only three were calculated.", "Aligned by the mean electrostatic potential, HSE06's valence-band top lies 0.49 eV below r²SCAN's, and its conduction-band bottom 0.02 eV above r²SCAN's, whose gap is 2.10 eV with the supercell's settings. Unless it is said below, a deep level stays put while those edges move, so its depth changes by that edge's shift.", "At a charge of −1, it has 4 Si at 1.91 Å, where C had 4 Si at 1.89 Å. At a charge of 0, with one unpaired electron, it has 4 Si at 1.92 to 1.98 Å, where C had 4 Si at 1.89 Å. At a charge of +1, it has 4 Si at 1.92 to 2.05 Å, where C had 4 Si at 1.89 Å.", "At a charge of 0 the defect can capture an electron from the conduction-band bottom, which frees 1.61 eV. The atoms then move, by 0.7 amu^½ Å in mass-weighted distance, and give 0.33 eV to phonons, so the emission peaks at 1.28 eV. Of that relaxation, 0.06 eV is the correction for the cell's size, mostly for the ions' polarisation beyond it. The motion and its forces are only those within the cell. By the forces that set off that motion, the phonons' mean energy is 93 meV, and so the Huang–Rhys factor is 3.5. That makes the band 0.41 eV wide at half its height in the cold, and 0.42 eV at 300 K. The two states' parabolas cross 1.2 eV up, which is the classical barrier to capture without light. Any error in HSE06's gap passes into these energies. Stiff modes rule the phonons' mean energy, so the Huang–Rhys factor is a lower bound. In our tests in GaN, this method's emission peaks were 0.15 to 0.9 eV too low.", "The level (+1/0) lies inside r²SCAN's own valence band, and would leave the gap if it moved with that edge to HSE06's. Only the nearest neighbours are listed, so longer bonds may be left out. HSE06 often makes so wide a gap too narrow, by a few tenths of an eV or, in the widest, by over 2 eV, so levels may lie further from one edge or both than is given, and one just inside the true gap may be missed. The edges' error also passes into the formation energies of charged states, and of those with a shallow or localised carrier."]}, "run_times": {"this_property": ["Our DFT code, r²SCAN single point (16 atoms, 64 k-points): 6 s on 4 vCPUs (Intel Xeon 6975P-C).", "Our DFT code, HSE06 single point with band energies (16 atoms, 64 k-points, bands at 1 k-point): 32 s on 16 vCPUs (Intel Xeon).", "Our DFT code, r²SCAN single point with band energies (16 atoms, 121 k-points, bands at 4 k-points): 5 s on 4 vCPUs (AMD EPYC 9R45).", "Our DFT code, r²SCAN DFPT Γ-point phonons, permittivity and Born charges with their ground state (16 atoms, 64 k-points, further k-points of its own for the field's response): 25 s on 16 vCPUs (AMD EPYC).", "pydefect, finite-size charge corrections, 17 runs: 2 to 8 s each on 4 vCPUs (AMD EPYC), summing to 59 s.", "Its runs, timed or not, include those on the perfect crystal, and any on an element, but not those behind its hull of competing phases."]}}